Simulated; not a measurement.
{"formula": "SrFe2IrO6(O2)", "space_group": "P-1", "property": "Bader charges", "method": {"name": "r²SCAN+U (U = 2.5 eV on Fe), with Bader's analysis of the density", "program": "our DFT code", "known_error": "In our tests on over 100 crystals, our DFT code's and VASP's mean charges of an element differed by 0.01 e in the median, and by about 0.3 e at most, in perchlorates, where our DFT code's match a calculation with all the electrons."}, "notes": ["Sites are numbered by element in the order of the structure's list, and are given only where an element's atoms differ by 0.05 e or more.", "A Bader charge is not an oxidation state: in a salt it's usually smaller, and in an alloy it also counts how the atoms share the space.", "Our own script averages the atoms' charges, and gives any maximum of the density on a bond between two like atoms of a non-metal or metalloid to those atoms.", "Electrons between the atoms, as in an electride, count as an atom's unless the density has a maximum there.", "The values leave out spin–orbit coupling.", "The remaining notes are on the crystal's structure and ground state.", "The ground state's two gaps alone don't show whether spin–orbit coupling has inverted the bands.", "The magnetic orders were compared without spin–orbit coupling, which is strong on Ir, and can change which is lowest.", "r²SCAN+U can choose the wrong magnetic order, or give one to a crystal that really has none."], "caution": "The crystal's structure or ground state is in some doubt; see the notes after the results.", "values": {"mean_charges_e": {"Sr": 1.68, "Fe": 1.9, "Ir": 2.34, "O": -0.98}, "charges_of_unlike_sites_e": {"O1": -1.07, "O2": -1.07, "O3": -1.06, "O4": -0.72}, "mean_basin_volumes_Å3": {"Sr": 17.2, "Fe": 8.5, "Ir": 10.5, "O": 12.9}}, "structure": {"cell": {"a": 4.549, "b": 4.581, "c": 7.093, "alpha": 90.93, "beta": 89.72, "gamma": 91.47}, "sites": [["Sr", "1a", 0, 0, 0], ["Fe", "2i", 0.4819, 0.5149, 0.3008], ["Ir", "1b", 0, 0, 0.5], ["O", "2i", 0.2168, 0.1837, 0.2993], ["O", "2i", 0.1991, 0.2056, 0.7031], ["O", "2i", 0.2846, 0.7001, 0.5069], ["O", "2i", 0.3792, 0.591, 0.0335]], "relaxed_in": "r²SCAN+U (U = 2.5 eV on Fe)", "starting_structure": "a calculated one from the Alexandria database"}, "ground_state": {"method": "r²SCAN+U", "program": "our DFT code", "energy_above_hull_meV_per_atom": 142, "magnetic_order": "antiferromagnetic"}, "notes_on_the_results": {"notes": ["The remaining notes are on the crystal's structure and ground state.", "The crystal comes out as a metal with its U, which suits insulators: a U favours moments, and an order of charges or orbitals that would open a gap can be missed."]}, "run_times": {"this_property": ["Our DFT code, r²SCAN+U single point with Bader charges (24 atoms, 324 k-points, spin-polarised): 1.9 min on 16 vCPUs (AMD EPYC)."]}}